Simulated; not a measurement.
{"material": "amorphous Sc₀.₉Mg₀.₁O₁.₂₄N₀.₁₄ on GaP", "family": "amorphous insulators on silicon, germanium and other cubic channels", "design": {"channel": "GaP", "host": "Sc", "guest": "Mg", "share": 0.1, "nitrogen": 0.1}, "what": "one cell of amorphous Sc₀.₉Mg₀.₁O₁.₂₄N₀.₁₄", "formula": "Mg5Sc43N7O59", "method": "Quenched from the melt with the learned potential PET-MAD, which also gave the vibrations, and relaxed with its cell in r²SCAN (our DFT code). The gap with vibrations is from one snapshot, so its difference from the gap at rest is noisy. A gap is at Γ. It passes over one filled level for every 20 anions, and up to as many empty ones that are spread over fewer than ten atoms. The optical permittivity is from r²SCAN in VASP.", "check_against_measurements": {"summary": "This method failed its check, against internal photoemission from one group on 12 channels and photoemission from seven groups on silicon. Between channels, a change in the insulator's conduction edge over the channel's valence edge was 0.68 eV off (root mean square), where 0.5 was allowed and predicting no change gives 0.70. A change of insulator was 0.69 eV off for electrons, against 0.64, and 0.87 for holes, against 0.92. Without silica, both were about twice as far off as predicting no change. Against internal photoemission, the conduction edges of insulators other than silica lay 0.5 eV too low on silicon, on average, and 0.5 eV too high on germanium. Barriers for holes were 0.7 eV too high on average, and Al₂O₃'s and HfO₂'s on silicon 0.9 to 2.3 eV too high. Nine of the alloy channels weren't compared, SiGe among them. The channel's gap, which the barrier for electrons subtracts, is unchecked, as are the density, the permittivity and the bonds.", "properties": {}}, "caveats": ["By our own rule, a cell is partly crystallised if its cations' strongest Bragg peak is over half a perfect crystal's. Glassy ones have 0.15 to 0.4 of it, and some lie between.", "The hybrid's gaps of these glasses can miss those of real films by about 2 eV either way. Silica's is 9.9 eV against a measured 8.9 (Afanas'ev and Stesmans, 2000)."], "quench_ps": 14.1, "partly_crystallised": false, "gap_ev": {"r2scan": 3.476, "hse06": 4.394, "dielectric_dependent_pbe0": 5.034, "dielectric_dependent_pbe0_with_vibrations": 4.979}, "cations": {"Mg": {"anions_around": 4.4, "median_bond_angstrom": 2.012}, "Sc": {"anions_around": 5.628, "median_bond_angstrom": 2.108}}, "largest_force_left_ev_angstrom": 0.04, "structure_from_learned_potential": {"lattice_angstrom": [[11.356, 0.0, 0.0], [0.0, 11.356, 0.0], [0.0, 0.0, 11.356]], "sites_fractional": [["O", 0.034, 0.8511, 0.286], ["O", 0.302, 0.4491, 0.5337], ["O", 0.5449, 0.4011, 0.9798], ["O", 0.3937, 0.2072, 0.026], ["Sc", 0.601, 0.9048, 0.2427], ["Sc", 0.0914, 0.0797, 0.0374], ["Sc", 0.7727, 0.6202, 0.4469], ["Sc", 0.5135, 0.487, 0.5672], ["O", 0.2199, 0.0287, 0.1926], ["Sc", 0.0552, 0.678, 0.347], ["N", 0.2242, 0.059, 0.9169], ["Sc", 0.7799, 0.1713, 0.8491], ["Sc", 0.2942, 0.6367, 0.894], ["N", 0.7656, 0.2274, 0.0669], ["O", 0.3083, 0.263, 0.8114], ["Sc", 0.4071, 0.7255, 0.2072], ["Sc", 0.7539, 0.3672, 0.1909], ["O", 0.7379, 0.5174, 0.105], ["O", 0.4846, 0.9959, 0.9426], ["Sc", 0.1331, 0.7895, 0.0989], ["O", 0.3619, 0.1582, 0.4171], ["Sc", 0.4145, 0.873, 0.6894], ["O", 0.2441, 0.952, 0.6754], ["Sc", 0.6085, 0.0609, 0.5899], ["O", 0.4428, 0.0719, 0.6718], ["O", 0.9727, 0.1432, 0.9165], ["Sc", 0.9568, 0.4152, 0.4051], ["Sc", 0.7005, 0.3149, 0.4827], ["O", 0.1217, 0.7043, 0.5146], ["O", 0.1192, 0.4965, 0.3681], ["O", 0.2114, 0.9823, 0.4421], ["N", 0.7493, 0.0486, 0.7005], ["O", 0.1343, 0.7105, 0.9368], ["Sc", 0.0766, 0.5323, 0.8725], ["O", 0.6294, 0.6381, 0.5727], ["O", 0.5536, 0.7976, 0.1157], ["N", 0.0741, 0.2424, 0.3833], ["O", 0.0438, 0.9089, 0.0027], ["O", 0.485, 0.0548, 0.2187], ["Sc", 0.1239, 0.1753, 0.7878], ["Sc", 0.4646, 0.8187, 0.9578], ["Sc", 0.8942, 0.9447, 0.6445], ["Sc", 0.8589, 0.4332, 0.6706], ["Sc", 0.5298, 0.7574, 0.4707], ["O", 0.2551, 0.6676, 0.2916], ["O", 0.0112, 0.0827, 0.6824], ["O", 0.8815, 0.3029, 0.5416], ["O", 0.6692, 0.5609, 0.8502], ["Sc", 0.2325, 0.3202, 0.4187], ["O", 0.9809, 0.0941, 0.1856], ["Sc", 0.4779, 0.4469, 0.2959], ["Sc", 0.9648, 0.317, 0.9585], ["Sc", 0.072, 0.0208, 0.3234], ["O", 0.4555, 0.6456, 0.9441], ["O", 0.9401, 0.0135, 0.4556], ["O", 0.3571, 0.7555, 0.5619], ["O", 0.4674, 0.5661, 0.171], ["Sc", 0.8993, 0.59, 0.1402], ["Mg", 0.0254, 0.2593, 0.2172], ["O", 0.9582, 0.4888, 0.998], ["Sc", 0.2906, 0.0951, 0.5724], ["Sc", 0.8263, 0.0643, 0.1043], ["O", 0.6782, 0.7872, 0.3691], ["Sc", 0.9778, 0.6843, 0.6287], ["O", 0.9287, 0.401, 0.2255], ["O", 0.8241, 0.3431, 0.8281], ["O", 0.1884, 0.2337, 0.6045], ["Sc", 0.9065, 0.8318, 0.9075], ["O", 0.8624, 0.7043, 0.0093], ["N", 0.6016, 0.2067, 0.8543], ["O", 0.5281, 0.3584, 0.449], ["Sc", 0.3433, 0.0038, 0.3199], ["Sc", 0.6736, 0.9415, 0.826], ["O", 0.2185, 0.558, 0.7582], ["O", 0.0723, 0.6351, 0.1679], ["Mg", 0.8243, 0.5588, 0.9127], ["O", 0.3134, 0.8215, 0.084], ["N", 0.0984, 0.3519, 0.8363], ["O", 0.9327, 0.5754, 0.771], ["O", 0.5513, 0.8163, 0.7968], ["Sc", 0.5744, 0.2432, 0.0421], ["Mg", 0.2026, 0.8477, 0.5475], ["Sc", 0.9992, 0.1714, 0.5313], ["Mg", 0.6608, 0.6936, 0.7382], ["Sc", 0.1697, 0.8925, 0.8374], ["Sc", 0.2807, 0.6111, 0.4681], ["O", 0.8795, 0.6727, 0.3073], ["O", 0.3133, 0.3882, 0.2733], ["O", 0.3242, 0.807, 0.8342], ["Sc", 0.3518, 0.0406, 0.0589], ["Sc", 0.5795, 0.5602, 0.0279], ["O", 0.4571, 0.5911, 0.4162], ["O", 0.6799, 0.4057, 0.6335], ["Sc", 0.2532, 0.3199, 0.9764], ["O", 0.1138, 0.2676, 0.0732], ["N", 0.9121, 0.5457, 0.5319], ["O", 0.766, 0.9636, 0.2351], ["O", 0.5536, 0.8982, 0.5705], ["O", 0.8728, 0.7934, 0.5302], ["Mg", 0.5182, 0.1948, 0.3366], ["Sc", 0.4339, 0.1416, 0.8394], ["O", 0.7538, 0.4437, 0.3719], ["O", 0.4527, 0.4379, 0.7226], ["O", 0.5783, 0.3142, 0.2201], ["Sc", 0.2084, 0.5149, 0.1982], ["O", 0.2382, 0.4952, 0.0154], ["O", 0.6467, 0.1497, 0.4457], ["Sc", 0.604, 0.3907, 0.8095], ["Sc", 0.2704, 0.3983, 0.7034], ["Sc", 0.8513, 0.8622, 0.359], ["O", 0.787, 0.8141, 0.7728], ["O", 0.7903, 0.9764, 0.9524], ["O", 0.0175, 0.8395, 0.7441], ["O", 0.4431, 0.8503, 0.332]]}, "structure_after_r2scan": {"lattice_angstrom": [[11.217, 0.244, 0.045], [0.244, 11.438, -0.055], [0.045, -0.055, 11.385]], "sites_fractional": [["O", 0.0323, 0.8452, 0.2796], ["O", 0.3122, 0.4465, 0.5383], ["O", 0.5608, 0.3967, 0.9819], ["O", 0.4038, 0.2152, 0.0248], ["Sc", 0.6003, 0.8913, 0.231], ["Sc", 0.1015, 0.0825, 0.0402], ["Sc", 0.767, 0.6187, 0.4487], ["Sc", 0.5157, 0.4854, 0.5702], ["O", 0.2336, 0.0289, 0.1938], ["Sc", 0.0648, 0.6723, 0.3438], ["N", 0.2369, 0.0621, 0.92], ["Sc", 0.8094, 0.1452, 0.8225], ["Sc", 0.2895, 0.6374, 0.8974], ["N", 0.7838, 0.2389, 0.0784], ["O", 0.3083, 0.2592, 0.809], ["Sc", 0.3927, 0.7247, 0.2018], ["Sc", 0.7523, 0.3806, 0.1975], ["O", 0.723, 0.5383, 0.1277], ["O", 0.4957, 0.9899, 0.9535], ["Sc", 0.098, 0.7691, 0.081], ["O", 0.368, 0.1619, 0.4228], ["Sc", 0.404, 0.8766, 0.6823], ["O", 0.2281, 0.96, 0.6718], ["Sc", 0.6025, 0.0536, 0.5928], ["O", 0.4382, 0.069, 0.6811], ["O", 0.9786, 0.1454, 0.9202], ["Sc", 0.9616, 0.421, 0.4061], ["Sc", 0.7083, 0.3132, 0.4869], ["O", 0.118, 0.7092, 0.5152], ["O", 0.1288, 0.4969, 0.3826], ["O", 0.217, 0.9854, 0.4402], ["N", 0.7426, 0.0138, 0.7008], ["O", 0.117, 0.7055, 0.9184], ["Sc", 0.0725, 0.5275, 0.8742], ["O", 0.6212, 0.6436, 0.5793], ["O", 0.5414, 0.7835, 0.1061], ["N", 0.0764, 0.255, 0.3819], ["O", 0.0501, 0.9187, 0.9936], ["O", 0.4943, 0.0541, 0.2197], ["Sc", 0.1188, 0.1814, 0.7887], ["Sc", 0.4485, 0.8157, 0.9506], ["Sc", 0.9017, 0.9572, 0.6254], ["Sc", 0.8602, 0.4385, 0.6768], ["Sc", 0.5217, 0.7564, 0.4653], ["O", 0.2537, 0.6672, 0.3021], ["O", 0.9754, 0.1097, 0.6924], ["O", 0.8884, 0.3119, 0.5422], ["O", 0.6808, 0.5472, 0.8556], ["Sc", 0.2348, 0.328, 0.4175], ["O", 0.9875, 0.0935, 0.1897], ["Sc", 0.4839, 0.4472, 0.2956], ["Sc", 0.9415, 0.3197, 0.9619], ["Sc", 0.077, 0.0094, 0.3195], ["O", 0.4661, 0.6457, 0.9134], ["O", 0.9572, 0.0199, 0.4584], ["O", 0.3517, 0.7539, 0.5597], ["O", 0.4338, 0.557, 0.1602], ["Sc", 0.9004, 0.5853, 0.1442], ["Mg", 0.023, 0.2615, 0.2168], ["O", 0.9339, 0.4955, 0.9884], ["Sc", 0.2939, 0.0971, 0.572], ["Sc", 0.8332, 0.069, 0.1076], ["O", 0.675, 0.781, 0.3628], ["Sc", 0.9734, 0.6884, 0.6259], ["O", 0.9297, 0.4108, 0.2254], ["O", 0.8242, 0.3244, 0.8152], ["O", 0.1795, 0.2284, 0.6068], ["Sc", 0.9069, 0.8467, 0.9069], ["O", 0.9041, 0.7279, 0.036], ["N", 0.6157, 0.1914, 0.8538], ["O", 0.5335, 0.3588, 0.4482], ["Sc", 0.3531, 0.0086, 0.3246], ["Sc", 0.6615, 0.9394, 0.8449], ["O", 0.2212, 0.5523, 0.7627], ["O", 0.0793, 0.6149, 0.1693], ["Mg", 0.8259, 0.6158, 0.9056], ["O", 0.2916, 0.7736, 0.0654], ["N", 0.0925, 0.3496, 0.8442], ["O", 0.9357, 0.581, 0.767], ["O", 0.5392, 0.8291, 0.7851], ["Sc", 0.5921, 0.2416, 0.0405], ["Mg", 0.198, 0.8515, 0.5417], ["Sc", 0.0099, 0.1805, 0.5294], ["Mg", 0.6338, 0.6825, 0.7558], ["Sc", 0.1642, 0.9016, 0.8369], ["Sc", 0.2794, 0.6079, 0.4728], ["O", 0.8845, 0.6686, 0.3126], ["O", 0.3222, 0.3838, 0.2746], ["O", 0.3135, 0.8068, 0.8269], ["Sc", 0.3669, 0.0573, 0.0674], ["Sc", 0.576, 0.5592, 0.0224], ["O", 0.4599, 0.5887, 0.4142], ["O", 0.6831, 0.4092, 0.6331], ["Sc", 0.246, 0.318, 0.9728], ["O", 0.1136, 0.2663, 0.0749], ["N", 0.9082, 0.5505, 0.5355], ["O", 0.7651, 0.9558, 0.2269], ["O", 0.522, 0.9121, 0.5429], ["O", 0.8681, 0.8022, 0.527], ["Mg", 0.5268, 0.1969, 0.3438], ["Sc", 0.4388, 0.142, 0.8448], ["O", 0.7525, 0.4455, 0.3769], ["O", 0.4624, 0.4295, 0.7263], ["O", 0.5849, 0.3112, 0.2226], ["Sc", 0.2371, 0.5171, 0.1893], ["O", 0.2377, 0.4924, 0.0073], ["O", 0.6533, 0.1494, 0.4591], ["Sc", 0.6232, 0.3775, 0.8115], ["Sc", 0.2841, 0.399, 0.7062], ["Sc", 0.849, 0.8495, 0.3503], ["O", 0.7612, 0.7768, 0.839], ["O", 0.7976, 0.9925, 0.9481], ["O", 0.0005, 0.8529, 0.7425], ["O", 0.4404, 0.8476, 0.3201]]}, "run_times": ["r²SCAN and HSE06 on the channel's crystal in our DFT code (8 atoms): 15 s on 16 vCPUs (AMD EPYC).", "melt, quench and vibrations of the glass with PET-MAD, 6 runs (114 atoms): 1,962 to 2,820 s each on 4 vCPUs (AMD EPYC).", "r²SCAN relaxation of the glass in our DFT code, 6 runs (114 atoms): 216 to 716 s each on 16 vCPUs (Intel Xeon).", "levels of the glass in our DFT code, once with HSE06 and twice with dielectric-dependent PBE0, 6 runs (114 atoms): 264 to 464 s each on 16 vCPUs (AMD EPYC).", "melt and quench of the insulator on the channel with PET-MAD, 10 runs (226 atoms): 591 to 1,302 s each on 16 vCPUs (AMD EPYC, Intel Xeon).", "r²SCAN relaxation of the stack in our DFT code, 10 runs (226 atoms): 147 to 537 s each on 16 vCPUs (Intel Xeon)."]}